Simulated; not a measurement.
{"formula": "Sc6Ga5Al", "space_group": "Immm", "property": "plasma frequency and Fermi velocity", "method": {"name": "r²SCAN", "program": "The DFT code and BoltzTraP2 26.3.1", "known_error": "In our tests on 28 metals, its plasma frequencies missed the measured ones by 13% in the median and were mostly too high, most of all in the magnets Fe and FeSn, at 1.7 and 2.6 times the measured."}, "notes": ["BoltzTraP2 interpolated the bands from 2800 irreducible k-points. The sums over the Fermi surface are at 300 K, without spin–orbit coupling. The plasma frequency is Drude's, unscreened. All electrons are taken to have one mean free path λ, which isn't calculated. Correlations that make electrons heavier are left out."], "values": {"plasma_frequency_eV": 3.52, "rms_fermi_velocity_1e5_m_per_s": 4.77, "resistivity_times_mean_free_path_1e-16_ohm_m2": 21.8, "lowest_plasma_frequency_eV": 3.37, "highest_plasma_frequency_eV": 3.6, "resistivity_times_mean_free_path_along_best_axis_1e-16_ohm_m2": 21.2, "resistivity_times_mean_free_path_along_worst_axis_1e-16_ohm_m2": 22.9}, "structure": {"cell": {"a": 4.725, "b": 6.703, "c": 14.186}, "sites": [["Sc", "4g", 0, 0.2444, 0], ["Sc", "8l", 0, 0.2526, 0.3312], ["Ga", "2b", 0, 0.5, 0.5], ["Ga", "4i", 0, 0, 0.1672], ["Ga", "4j", 0.5, 0, 0.3382], ["Al", "2c", 0.5, 0.5, 0]], "relaxed_in": "r²SCAN", "starting_structure": "a calculated one from the Alexandria database"}, "ground_state": {"method": "r²SCAN", "program": "dft", "energy_above_hull_meV_per_atom": 58, "magnetic_order": "none"}, "notes_on_the_results": {"notes": ["The plasma frequency is 3.60 eV along a, 3.58 along b and 3.37 along c, with a root mean square of 3.52. On their own k-mesh, these sums have 0.39 states per eV and atom at the Fermi level.", "The resistivity times λ is 21.2 × 10⁻¹⁶ Ω m² along a, 21.4 along b and 22.9 along c, with a harmonic mean of 21.8."]}, "run_times": {"this_property": ["r²SCAN single point with band energies, 10 runs (12 atoms, 192 k-points): from 11 s (bands at 65 k-points) to 47 s (bands at 1,400 k-points) on 16 vCPUs (AMD EPYC), summing to 4.2 min.", "BoltzTraP2, band interpolation and Boltzmann transport, 5 runs (12 atoms, 8 bands): from 4 s (65 irreducible k-points) to 44 s (2,800 irreducible k-points) on 4 vCPUs (AMD EPYC), summing to 74 s.", "Together these used 72 vCPU-minutes."]}}